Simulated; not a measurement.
{"formula": "MgGa8", "space_group": "I4/mmm", "property": "relaxed structure and formation energy", "method": {"name": "r²SCAN", "program": "dft", "known_error": "On alloys and other crystals with few anions or none in our tests, it missed measured formation enthalpies by 0.05 eV per atom and volumes by 1.5% on average. Its competing phases and elements may have used any of our builds. Put on one zero, their energies agreed within 0.13 meV per atom in nine of ten, but about one magnetic run in fifty ended in another state."}, "notes": ["The hull is built from a list of measured and predicted phases of these elements, in the same method. Most of those were relaxed by a learned potential and then loosely by DFT, which in a few left the potential's cell as it was.", "The states at the Fermi level are averaged over about 0.1 eV.", "A label such as Ga1 counts that element's sites, in the structure's order.", "The formation energy is relative to hcp Mg and α-Ga.", "Our list of phases has no other structure of this formula, so none was compared."], "caution": "Some of these results are doubtful; see the notes after them.", "values": {"formation_energy_eV_per_atom": 0.065, "energy_above_hull_meV_per_atom": 119, "cohesive_energy_eV_per_atom": 2.65, "band_gap_eV": 0.0, "states_at_fermi_level_per_eV_per_atom": 0.35, "unenhanced_sommerfeld_coefficient_mJ_per_K2_per_mol_of_atoms": 0.83, "density_g_per_cm3": 6.0, "volume_Å3_per_atom": 17.91, "magnetic_order": "none", "dimensions_of_bonding": 3, "is_polar": false, "nearest_neighbours_Å": {"Ga–Ga": 2.86, "Mg–Ga": 2.94}, "neighbours": {"Mg": "12 Ga (8 at 2.94 and 4 at 3.00 Å) [cuboctahedron]", "Ga1": "10 Ga at 2.86 to 3.04 Å and 2 Mg at 2.94 Å [cuboctahedron]", "Ga2": "11 Ga at 2.90 to 2.97 Å and 1 Mg at 3.00 Å [cuboctahedron]"}, "lowest_mixture_of_other_formulas": [{"formula": "Ga", "share_of_atoms": 0.611}, {"formula": "Mg2Ga5", "space_group": "I4/mmm", "share_of_atoms": 0.389, "formation_energy_eV_per_atom": -0.137, "structure_is_from": "the Materials Project"}], "energy_above_that_mixture_meV_per_atom": 119}, "structure": {"cell": {"a": 8.966, "c": 4.011}, "sites": [["Mg", "2a", 0, 0, 0], ["Ga", "8h", 0.3302, 0.3302, 0], ["Ga", "8i", 0.3343, 0, 0]], "relaxed_in": "r²SCAN", "before_relaxation": {"source": "a calculated one from the Alexandria database", "space_group": "I4/mmm", "cell": {"a": 8.534, "c": 4.668}, "sites": [["Mg", "2a", 0, 0, 0], ["Ga", "8h", 0.3325, 0.3325, 0], ["Ga", "8i", 0.3384, 0, 0]]}}, "notes_on_the_results": {"notes": ["DFT reaches this structure both by itself and after a learned potential has taken the relaxation's first steps. No distortion of lower symmetry was looked for, except any that an order of spins or orbitals brings, so the crystal may be unstable against one.", "In a separate calculation of its elastic constants at 0 K, a strain lowered the structure's energy, so it came out mechanically unstable. These values are for it undistorted.", "The crystal's relaxation moved far from the starting structure.", "No moments survive from a start with parallel spins."]}, "run_times": {"relaxation_and_ground_state": ["The learned potential PET-MAD, first guess at the structure, which DFT may not use (9 atoms): 16 s on 4 vCPUs (AMD EPYC).", "r²SCAN single point, 8 runs (9 atoms): from 7 s (192 k-points, light settings) to 14 s (648 k-points) on 4 vCPUs (AMD EPYC), summing to 85 s.", "r²SCAN relaxation, 3 runs (9 atoms): from 12 s (320 k-points, 7 steps) to 18 s (648 k-points, 12 steps) on 16 vCPUs (AMD EPYC), summing to 42 s.", "r²SCAN relaxation, 2 runs (9 atoms): 11 s (96 k-points, 5 steps) and 22 s (256 k-points, 7 steps) on 4 vCPUs (AMD EPYC).", "r²SCAN single point with band energies (9 atoms, 320 k-points, bands at 145 k-points): 7 s on 16 vCPUs (AMD EPYC).", "Together these used 22 vCPU-minutes."]}}